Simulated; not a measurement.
{"material": "amorphous HfSiO₄", "defect": "C in place of Si", "method": "These results are calculated by density functional theory, in the hybrid HSE06 unless a key names another functional. The film is modelled by 6 periodic cells, with no surface, which were chosen from 8 for a low energy, a wide gap and few dangling bonds. First the learned potential PET-MAD-S 1.6 quenched them from the melt at about 70 K/ps, with springs to keep hot anions from pairing. r²SCAN then aged each by keeping whichever of over 100 local disturbances lowered it, and r²SCAN+rVV10 relaxed it to zero stress. Plain r²SCAN then relaxed its atoms once more. Each site is a random Si atom of a cell. The film only relaxes about the defect, and isn't melted or annealed with it, so an impurity that was there during growth may be bonded otherwise. Our plane-wave PAW DFT code relaxed each charge at fixed volume and spin, first in r²SCAN (500 eV) from distorted starts and from the neighbouring charges' structures, and then in HSE06 (450 eV) from the best of those, at Γ. Spin–orbit coupling and zero-point motion are left out. Charged cells have Kumagai and Oba's correction, and vertical levels that of Gake et al., both in our own code, with the film's dielectric constants from perturbation theory in r²SCAN, at Γ in one to three of its cells.", "known_error": "In our tests, mostly on vacancies, H and main-group guests in oxides and nitrides, a site's thermodynamic level in HSE06 moved by 0.05 eV in VASP at the same structures (root mean square), by 0.2 in a cell four times as large, and by 0.2 with 60% more starts, which moved a mean of six sites by 0.1. Most hardly moved, and a few by 1 eV or more. Those starts moved HSE06's vertical levels by 0.4 eV, and formation energies in both HSE06 and r²SCAN by 0.2, apart from two sites in Si₃N₄. Where we compared them, HSE06's gaps of such cells lay from about 1.5 eV under measured ones (SiO₂ and AlN) to about 1 over (Nb₂O₅), so whether a level near an edge is in a real film's gap isn't settled.", "check_against_measurements": "In HSE06, eleven vertical levels in amorphous oxides were 0.9 eV from measured absorption, photoemission and detrapping energies (root mean square), which misses our bar of 0.6, though an absorption also has the attraction that these leave out. The error in a change was 1.2 eV, against 2.1 for predicting none. HSE06's thermodynamic levels in two silicate glasses failed against redox potentials in melts: under 80% of pairs were in order, and changes were worse than predicting none. A melt compensates each charge and these cells don't, and the errors follow the defect's charge, by about 1 eV for each unit.", "definitions": "A level is the Fermi level at which two relaxed charges are equal in energy, whatever barrier lies between them. A vertical level keeps the atoms of its first charge, and has no attraction between electron and hole. Each method's edges are its own highest filled and lowest empty levels of the same cell with nothing added. They can be tail states, and they and the film's own traps can lie on the miscoordinated atoms that a fast quench leaves. U is the level at which a charge gains an electron less that at which it loses one. It is given only at sites where every carrier is on or beside the defect, and the spin on the C changes in both steps with no bond between anions made or broken, so its mean needn't be the difference of the mean levels. A carrier counts as spread if under about half of it lies in a sphere of 15 atoms' volume. So small a cell can't hold a shallow, hydrogen-like state. A state with no unpaired electron is spin-restricted. Each method has its own state of each charge, which is the lowest that it found, except that one with a spread carrier has to be 0.7 eV lower to count, and one with a carrier trapped elsewhere 0.5 eV. Charges that weren't tried can be lower, as the film itself can trap further carriers. A bond is any contact within 0.45 Å of the covalent radii's sum that no third atom bridges at over 80°. Formation energies have the Fermi level at the method's own valence edge, and exchange atoms with graphite and Si. They leave out what the glass itself gained, where undoing the defect shows a gain. If the C held all the change, its formal valence would be the charge plus 4. An atom's spin or share is that in its Voronoi cell.", "charges_tried": ["+1", "0", "−1", "−2"], "site": "1 of 6", "place_angstrom": [0.91, 9.81, 3.16], "bonds_of_the_Si_that_was_there_in_r2scan": "O at 1.60, O at 1.61, O at 1.64, O at 1.65 Å", "the_host_cells_atoms_by_number_of_bonds_in_r2scan": {"Hf": {"5": 2, "6": 12, "7": 2, "8": 2}, "O": {"2": 36, "3": 31, "4": 5}, "Si": {"4": 17, "5": 1}}, "structure_before_relaxing_made_from_the_r2scan_host": {"lattice_angstrom": [[11.572, 0.355, 0.356], [0.357, 11.033, -0.283], [0.352, -0.285, 11.253]], "positions_angstrom": {"Hf1": [3.25, 3.2, 6.67], "Hf2": [8.77, 5.44, 6.01], "Hf3": [0.59, 6.2, 6.61], "Hf4": [2.67, 8.62, 6.15], "Hf5": [2.84, 6.57, 9.41], "Hf6": [0.67, 9.71, -0.12], "Hf7": [3.5, 2.41, 3.36], "Hf8": [0.32, 1.63, 1.77], "Hf9": [6.57, 3.13, 6.55], "Hf10": [3.47, 0.75, 0.31], "Hf11": [0.49, 3.52, 4.79], "Hf12": [5.27, 6.72, 6.67], "Hf13": [10.59, 7.65, 10.1], "Hf14": [1.68, 0.74, 9.2], "Hf15": [11.48, 4.37, 10.07], "Hf16": [1.31, 0.48, 5.88], "Hf17": [6.05, 4.79, 9.26], "Hf18": [9.54, 1.51, 6.75], "O19": [0.95, 11.45, 3.17], "O20": [2.25, 2.2, 5.0], "O21": [1.36, 9.3, 1.7], "O22": [9.23, 7.22, 6.86], "O23": [10.44, 0.63, 1.52], "O24": [2.72, 4.37, 1.02], "O25": [3.57, 7.61, -0.39], "O26": [12.03, 2.6, 9.55], "O27": [6.79, 7.86, 6.3], "O28": [2.51, 6.87, 7.48], "O29": [1.27, 7.74, 10.05], "O30": [8.77, 8.81, 4.76], "O31": [7.35, 1.3, 6.93], "O32": [4.82, 6.25, 8.56], "O33": [0.79, 5.78, 1.98], "O34": [4.19, 7.6, 5.08], "O35": [7.98, 6.93, 1.69], "O36": [8.7, 7.55, 10.51], "O37": [-0.24, 2.93, 3.08], "O38": [8.14, 6.01, 4.29], "O39": [10.87, 5.4, 5.78], "O40": [4.35, 8.7, 7.47], "O41": [11.38, 2.32, 6.17], "O42": [5.96, 10.83, 7.88], "O43": [2.33, 1.64, 7.45], "O44": [4.88, 3.63, 7.69], "O45": [1.59, -0.82, 7.57], "O46": [10.54, 9.04, 8.75], "O47": [7.94, 2.31, 10.97], "O48": [0.63, 8.27, 6.69], "O49": [7.37, 4.51, 2.29], "O50": [1.61, 0.21, 11.35], "O51": [9.88, 5.38, 2.55], "O52": [4.13, 5.16, 5.46], "O53": [1.75, 9.58, 4.54], "O54": [8.53, -0.8, 2.84], "O55": [9.13, 0.39, 5.13], "O56": [3.86, 10.68, 9.33], "O57": [8.26, 9.83, 7.06], "O58": [7.31, 3.33, 8.68], "O59": [2.26, 4.65, 9.83], "O60": [8.8, 3.46, 6.42], "O61": [4.78, 4.02, 10.45], "O62": [3.35, 6.24, 2.9], "O63": [3.01, 2.12, 10.37], "O64": [1.59, 4.37, 6.51], "O65": [11.44, 6.11, 8.83], "O66": [4.05, 9.95, 0.64], "O67": [9.31, 1.62, 8.73], "O68": [11.15, 5.99, 11.46], "O69": [11.04, 9.53, 3.81], "O70": [12.18, 10.65, 9.55], "O71": [4.76, 1.98, 5.74], "O72": [7.08, 1.96, 2.25], "O73": [11.33, 11.1, 6.94], "O74": [7.05, 5.64, 10.69], "O75": [2.15, 4.15, 3.54], "O76": [9.59, 4.01, 9.84], "O77": [5.38, 1.24, 0.36], "O78": [3.33, -0.32, 5.83], "O79": [6.33, 10.63, 5.29], "O80": [10.3, 9.41, 0.4], "O81": [6.86, 3.3, 4.59], "O82": [6.02, 8.14, 0.68], "O83": [4.99, 3.48, 2.77], "O84": [5.7, 8.91, 9.7], "O85": [4.37, 0.65, 3.6], "O86": [2.46, 1.77, 1.84], "O87": [7.9, 0.17, 0.53], "O88": [1.85, 6.72, 5.0], "O89": [11.48, 3.96, 0.87], "O90": [6.81, 5.27, 6.91], "Si91": [6.59, 3.31, 3.01], "Si92": [7.07, 10.86, 6.71], "Si93": [3.26, 3.67, 10.72], "Si94": [2.26, 5.2, 2.3], "Si95": [9.12, -0.37, 1.41], "Si96": [11.12, 5.43, 1.56], "Si97": [4.96, 9.76, 8.54], "Si98": [8.31, 8.41, 6.26], "Si99": [9.52, 10.05, 4.04], "Si100": [4.74, 8.7, -0.11], "Si101": [7.26, 7.19, 0.26], "Si102": [11.75, 9.94, 8.05], "Si103": [6.94, 1.49, 0.7], "Si104": [8.58, 2.77, 9.56], "Si105": [3.35, 6.29, 4.53], "Si106": [4.61, 0.39, 5.17], "Si107": [8.31, 5.74, 2.7], "C108": [0.91, 9.81, 3.16]}}, "gap_in_hse06_ev": 5.88, "gap_in_r2scan_ev": 4.72, "levels": [{"charges": "+1/0", "above_valence_edge_in_hse06_ev": 0.82, "below_conduction_edge_in_hse06_ev": 5.06, "above_valence_edge_in_r2scan_ev": 0.01, "notes_on_hse06": ["Here the spin changes on the atoms beside the C, and hardly on the C itself."]}, {"charges": "0/−1", "above_valence_edge_in_hse06_ev": 4.83, "below_conduction_edge_in_hse06_ev": 1.05, "above_valence_edge_in_r2scan_ev": 3.97, "notes_on_hse06": ["Here a carrier lies mainly on the film's atoms beyond the defect's first neighbours at charge −1, in a trap that the film has anyway or that the defect made."]}, {"charges": "−1/−2", "above_valence_edge_in_hse06_ev": 4.74, "below_conduction_edge_in_hse06_ev": 1.14, "above_valence_edge_in_r2scan_ev": 3.76, "notes_on_hse06": ["Here a carrier lies mainly on the film's atoms beyond the defect's first neighbours at charge −1, in a trap that the film has anyway or that the defect made."]}, {"charges": "0/−2", "above_valence_edge_in_hse06_ev": 4.79, "below_conduction_edge_in_hse06_ev": 1.09, "above_valence_edge_in_r2scan_ev": 3.86}], "vertical_levels": [{"from_charge": "+1", "to_charge": "0", "above_valence_edge_in_hse06_ev": 3.36, "below_conduction_edge_in_hse06_ev": 2.52}, {"from_charge": "−2", "to_charge": "−1", "above_valence_edge_in_hse06_ev": 1.74, "below_conduction_edge_in_hse06_ev": 4.14}], "states_in_hse06": [{"charge": "+1", "unpaired_electrons": 1, "carriers": "on or beside the defect", "lowest_of_the_charges_tried_at_fermi_levels": "below 0.82 eV", "formation_energy_in_r2scan_ev": 5.12, "correction_included_in_hse06_ev": 0.09, "bonds_of_the_added_C": "O at 1.26, O at 1.26, O at 1.30 Å", "atoms_with_most_spin": [{"atom": "O53", "spin": 0.77, "from_the_added_atom_angstrom": 2.5, "bonds": "Hf at 2.08, Hf at 2.08 Å"}, {"atom": "O78", "spin": 0.21, "from_the_added_atom_angstrom": 4.3, "bonds": "Si at 1.62, Hf at 2.15, Hf at 2.47 Å"}], "other_minima": [{"uncorrected_energy_over_this_in_hse06_ev": -0.14, "unpaired_electrons": 1, "carriers": "some trapped elsewhere in the film"}, {"uncorrected_energy_over_this_in_hse06_ev": 0.31, "unpaired_electrons": 1}, {"uncorrected_energy_over_this_in_hse06_ev": 0.88, "unpaired_electrons": 1}], "unpaired_electrons_tried_in_either_method": [1], "starts": {"HSE06": 4, "r²SCAN": 15}, "largest_force_ev_per_angstrom": 0.019, "relaxed_positions_of_atoms_that_moved_over_0.15_angstrom": {"Hf4": [2.7, 8.67, 6.33], "Hf5": [2.97, 6.44, 9.45], "Hf6": [0.65, 9.62, -0.31], "Hf8": [0.25, 1.68, 1.51], "Hf16": [1.37, 0.55, 6.06], "O19": [0.75, 11.18, 2.79], "O21": [1.11, 9.3, 1.68], "O23": [10.4, 0.68, 1.24], "O25": [3.49, 7.84, -0.46], "O27": [6.93, 7.83, 6.07], "O30": [9.11, 8.79, 4.72], "O32": [4.96, 6.43, 8.49], "O36": [8.62, 7.41, 10.49], "O37": [-0.17, 2.73, 3.07], "O43": [2.38, 1.78, 7.51], "O45": [1.83, -0.66, 7.65], "O46": [10.35, 9.02, 8.77], "O48": [0.67, 8.33, 6.85], "O53": [1.88, 9.77, 4.77], "O54": [8.79, -0.79, 2.82], "O55": [9.29, 0.4, 5.13], "O58": [7.18, 3.23, 8.74], "O59": [1.92, 4.66, 9.95], "O61": [4.3, 4.65, 10.15], "O65": [11.3, 6.05, 8.78], "O68": [11.0, 5.92, 11.43], "O69": [11.35, 9.64, 3.77], "O74": [6.97, 5.49, 10.74], "Si93": [3.08, 3.77, 10.72], "Si98": [8.44, 8.4, 6.14], "Si99": [9.74, 10.09, 4.02], "Si102": [11.53, 9.89, 8.1], "C108": [0.58, 9.94, 2.63]}}, {"charge": "0", "unpaired_electrons": 0, "lowest_of_the_charges_tried_at_fermi_levels": "above 0.82 eV and below 4.79 eV", "formation_energy_in_r2scan_ev": 5.13, "bonds_of_the_added_C": "O at 1.27, O at 1.28, O at 1.30 Å", "unpaired_electrons_tried_in_either_method": [0], "starts": {"HSE06": 1, "r²SCAN": 18}, "largest_force_ev_per_angstrom": 0.037, "relaxed_positions_of_atoms_that_moved_over_0.15_angstrom": {"Hf1": [2.75, 3.77, 7.0], "Hf2": [8.4, 5.13, 5.69], "Hf3": [-0.53, 6.89, 6.14], "Hf4": [2.87, 9.0, 6.06], "Hf5": [3.0, 6.64, 9.27], "Hf6": [0.8, 9.74, -0.04], "Hf7": [3.41, 2.72, 3.64], "Hf8": [0.37, 1.72, 1.92], "Hf9": [6.42, 2.91, 6.54], "Hf10": [3.55, 0.82, 0.63], "Hf11": [0.26, 3.7, 4.87], "Hf12": [4.94, 6.01, 6.66], "Hf13": [10.73, 7.71, 9.94], "Hf14": [1.74, 0.93, 9.44], "Hf15": [11.17, 4.37, 9.15], "Hf16": [1.25, 0.87, 6.19], "Hf17": [6.27, 4.78, 9.24], "Hf18": [9.43, 1.3, 6.67], "O19": [1.25, 11.22, 3.51], "O20": [2.08, 2.6, 5.29], "O21": [1.35, 9.54, 2.04], "O22": [8.82, 7.06, 6.54], "O23": [10.62, 0.57, 1.66], "O24": [2.8, 4.66, 0.95], "O26": [11.92, 2.65, 9.71], "O27": [6.29, 7.29, 5.88], "O28": [2.94, 5.87, 7.4], "O30": [8.12, 8.74, 4.55], "O31": [7.16, 1.01, 6.73], "O32": [5.07, 6.3, 8.63], "O33": [0.49, 5.75, 1.6], "O34": [3.6, 7.27, 5.31], "O35": [8.22, 7.09, 1.47], "O36": [8.83, 7.75, 10.34], "O37": [-0.49, 2.66, 3.39], "O38": [8.47, 6.0, 3.95], "O39": [10.41, 5.31, 5.82], "O40": [3.92, 8.67, 7.82], "O41": [11.17, 2.38, 6.28], "O42": [5.55, 10.79, 7.66], "O43": [2.35, 1.86, 7.67], "O44": [4.77, 3.9, 7.41], "O45": [1.68, -0.55, 7.66], "O46": [10.73, 9.02, 8.44], "O47": [8.07, 2.07, 10.98], "O48": [1.12, 8.33, 6.8], "O49": [7.03, 4.88, 2.16], "O50": [1.7, 0.23, 11.53], "O51": [9.65, 4.98, 1.87], "O52": [3.56, 4.77, 5.16], "O53": [1.83, 9.21, 4.19], "O54": [9.31, -1.31, 3.03], "O55": [9.18, -0.05, 5.27], "O56": [3.86, 10.79, 9.57], "O57": [7.59, 9.37, 6.96], "O58": [6.98, 2.9, 8.69], "O59": [2.57, 4.68, 9.67], "O60": [8.54, 3.14, 6.29], "O61": [4.98, 4.01, 10.45], "O62": [2.72, 6.36, 3.02], "O63": [3.11, 2.19, 10.58], "O64": [0.79, 4.04, 7.12], "O65": [10.94, 6.4, 8.43], "O67": [9.06, 1.23, 8.63], "O68": [11.21, 5.51, 10.89], "O69": [10.64, 8.56, 5.07], "O70": [12.32, 10.61, 9.65], "O71": [4.79, 1.98, 5.5], "O72": [7.14, 2.3, 2.38], "O74": [7.34, 5.69, 10.56], "O75": [1.74, 4.07, 3.27], "O76": [9.32, 3.76, 9.27], "O77": [5.49, 1.21, 0.61], "O78": [3.11, -0.15, 5.65], "O79": [5.98, 10.44, 5.11], "O80": [10.44, 9.46, 0.33], "O81": [6.78, 3.85, 4.63], "O82": [6.11, 8.14, 0.56], "O83": [4.88, 3.61, 2.82], "O85": [4.15, 0.78, 3.43], "O86": [2.44, 1.89, 2.05], "O87": [7.98, 0.16, 1.18], "O88": [1.14, 5.97, 5.14], "O89": [11.69, 3.64, 1.09], "O90": [6.84, 5.02, 7.05], "Si91": [6.47, 3.64, 3.01], "Si92": [6.72, 10.65, 6.56], "Si93": [3.43, 3.77, 10.73], "Si94": [1.92, 5.24, 2.14], "Si95": [9.36, -0.49, 1.67], "Si96": [11.05, 5.11, 1.12], "Si97": [4.77, 9.8, 8.67], "Si98": [7.68, 8.08, 5.96], "Si99": [9.53, 9.51, 4.35], "Si101": [7.42, 7.32, 0.08], "Si102": [12.01, 10.02, 8.07], "Si103": [7.05, 1.5, 0.95], "Si104": [8.39, 2.43, 9.43], "Si105": [2.68, 6.09, 4.63], "Si106": [4.48, 0.45, 4.96], "Si107": [8.34, 5.78, 2.38], "C108": [1.49, 9.98, 3.23]}}, {"charge": "−1", "unpaired_electrons": 1, "carriers": "some trapped elsewhere in the film", "formation_energy_in_r2scan_ev": 9.1, "correction_included_in_hse06_ev": 0.19, "bonds_of_the_added_C": "O at 1.26, O at 1.29, O at 1.30 Å", "atoms_with_most_spin": [{"atom": "Hf16", "spin": 0.34, "from_the_added_atom_angstrom": 3.3, "bonds": "O at 2.08, O at 2.10, O at 2.18, O at 2.18, O at 2.20, O at 2.20, O at 2.48 Å"}, {"atom": "Hf4", "spin": 0.33, "from_the_added_atom_angstrom": 3.2, "bonds": "O at 2.04, O at 2.08, O at 2.09, O at 2.15, O at 2.17, O at 2.22 Å"}], "unpaired_electrons_tried_in_either_method": [1], "starts": {"HSE06": 2, "r²SCAN": 27}, "largest_force_ev_per_angstrom": 0.028, "relaxed_positions_of_atoms_that_moved_over_0.15_angstrom": {"Hf1": [2.76, 3.71, 6.99], "Hf2": [8.42, 5.1, 5.68], "Hf3": [-0.5, 6.87, 6.12], "Hf4": [2.8, 9.07, 6.03], "Hf5": [3.01, 6.71, 9.21], "Hf7": [3.41, 2.71, 3.65], "Hf8": [0.39, 1.69, 1.9], "Hf9": [6.43, 2.9, 6.55], "Hf10": [3.56, 0.82, 0.63], "Hf11": [0.26, 3.62, 4.88], "Hf12": [4.92, 5.99, 6.63], "Hf13": [10.73, 7.7, 9.95], "Hf14": [1.77, 0.92, 9.41], "Hf15": [11.22, 4.36, 9.14], "Hf16": [1.27, 0.76, 6.15], "Hf17": [6.25, 4.79, 9.23], "Hf18": [9.44, 1.27, 6.71], "O19": [1.3, 11.1, 3.51], "O20": [2.1, 2.58, 5.28], "O21": [1.35, 9.51, 1.95], "O22": [8.84, 7.03, 6.53], "O23": [10.61, 0.57, 1.64], "O24": [2.79, 4.65, 0.95], "O26": [11.95, 2.65, 9.7], "O27": [6.29, 7.29, 5.88], "O28": [2.94, 5.83, 7.38], "O30": [8.13, 8.69, 4.54], "O31": [7.13, 0.99, 6.82], "O32": [5.09, 6.31, 8.59], "O33": [0.47, 5.73, 1.62], "O34": [3.59, 7.27, 5.33], "O35": [8.23, 7.07, 1.47], "O36": [8.82, 7.73, 10.34], "O37": [-0.48, 2.6, 3.38], "O38": [8.5, 5.97, 3.94], "O39": [10.42, 5.27, 5.81], "O40": [3.78, 8.58, 7.96], "O41": [11.17, 2.31, 6.24], "O42": [5.47, 10.62, 7.56], "O43": [2.43, 1.84, 7.68], "O44": [4.79, 3.89, 7.4], "O45": [1.71, -0.54, 7.75], "O46": [10.7, 9.04, 8.52], "O47": [8.09, 2.11, 11.01], "O48": [1.07, 8.33, 6.82], "O49": [7.02, 4.87, 2.16], "O50": [1.72, 0.21, 11.52], "O51": [9.64, 4.94, 1.85], "O52": [3.57, 4.76, 5.15], "O53": [2.02, 9.05, 4.0], "O54": [9.31, -1.29, 3.05], "O55": [9.14, -0.07, 5.31], "O56": [3.91, 10.81, 9.58], "O57": [7.63, 9.36, 6.94], "O58": [7.0, 2.92, 8.71], "O59": [2.56, 4.71, 9.66], "O60": [8.55, 3.11, 6.29], "O61": [4.97, 4.03, 10.44], "O62": [2.72, 6.32, 3.02], "O63": [3.12, 2.2, 10.58], "O64": [0.79, 4.0, 7.1], "O65": [10.97, 6.4, 8.42], "O67": [9.06, 1.24, 8.66], "O68": [11.22, 5.5, 10.89], "O69": [10.65, 8.55, 5.06], "O70": [12.29, 10.64, 9.68], "O71": [4.83, 1.99, 5.48], "O72": [7.14, 2.3, 2.39], "O74": [7.33, 5.66, 10.56], "O75": [1.73, 4.04, 3.27], "O76": [9.36, 3.78, 9.27], "O77": [5.51, 1.23, 0.6], "O78": [3.19, -0.14, 5.64], "O79": [6.07, 10.47, 5.05], "O81": [6.8, 3.84, 4.63], "O82": [6.12, 8.11, 0.57], "O83": [4.88, 3.62, 2.82], "O85": [4.2, 0.8, 3.41], "O86": [2.45, 1.87, 2.06], "O87": [7.98, 0.16, 1.17], "O88": [1.14, 5.97, 5.13], "O89": [11.7, 3.62, 1.09], "O90": [6.85, 5.01, 7.04], "Si91": [6.47, 3.64, 3.02], "Si92": [6.72, 10.61, 6.54], "Si93": [3.41, 3.79, 10.71], "Si94": [1.91, 5.22, 2.15], "Si95": [9.36, -0.49, 1.66], "Si96": [11.05, 5.09, 1.12], "Si97": [4.72, 9.73, 8.68], "Si98": [7.69, 8.06, 5.96], "Si99": [9.53, 9.5, 4.36], "Si101": [7.43, 7.29, 0.07], "Si102": [12.0, 10.01, 8.1], "Si103": [7.06, 1.52, 0.95], "Si104": [8.41, 2.46, 9.45], "Si105": [2.69, 6.1, 4.63], "Si106": [4.53, 0.46, 4.92], "Si107": [8.35, 5.75, 2.37], "C108": [1.56, 9.88, 3.17]}}, {"charge": "−2", "unpaired_electrons": 0, "carriers": "on or beside the defect", "lowest_of_the_charges_tried_at_fermi_levels": "above 4.79 eV", "formation_energy_in_r2scan_ev": 12.86, "correction_included_in_hse06_ev": 0.63, "bonds_of_the_added_C": "O at 1.28, O at 1.30, Hf at 2.32 Å", "unpaired_electrons_tried_in_either_method": [0, 2], "starts": {"HSE06": 1, "r²SCAN": 35}, "largest_force_ev_per_angstrom": 0.026, "relaxed_positions_of_atoms_that_moved_over_0.15_angstrom": {"Hf1": [2.89, 3.65, 6.97], "Hf2": [8.42, 5.02, 5.67], "Hf3": [-0.54, 6.86, 6.14], "Hf4": [2.9, 8.96, 6.17], "Hf5": [3.07, 6.67, 9.21], "Hf6": [0.81, 9.76, -0.05], "Hf7": [3.49, 2.8, 3.73], "Hf8": [0.4, 1.79, 1.79], "Hf9": [6.39, 2.84, 6.58], "Hf10": [3.55, 0.85, 0.72], "Hf11": [0.34, 3.69, 4.88], "Hf12": [4.89, 5.86, 6.49], "Hf13": [10.76, 7.7, 9.98], "Hf14": [1.83, 0.92, 9.4], "Hf15": [11.33, 4.39, 9.14], "Hf16": [1.22, 0.79, 6.13], "Hf17": [6.2, 4.74, 9.22], "Hf18": [9.45, 1.26, 6.73], "O19": [1.23, 10.91, 4.0], "O20": [2.07, 2.51, 5.26], "O21": [1.19, 9.76, 2.07], "O22": [8.81, 6.98, 6.49], "O24": [2.83, 4.67, 1.02], "O27": [6.29, 7.18, 5.76], "O28": [2.98, 5.72, 7.4], "O30": [8.14, 8.66, 4.47], "O31": [7.11, 0.93, 6.87], "O32": [5.09, 6.26, 8.53], "O33": [0.5, 5.77, 1.65], "O34": [3.66, 7.13, 5.38], "O35": [8.22, 7.02, 1.48], "O36": [8.85, 7.73, 10.38], "O37": [-0.38, 2.71, 3.34], "O38": [8.54, 5.9, 3.93], "O39": [10.43, 5.25, 5.85], "O40": [3.8, 8.53, 8.06], "O41": [11.16, 2.34, 6.26], "O42": [5.44, 10.54, 7.53], "O43": [2.44, 1.76, 7.64], "O45": [1.69, -0.58, 7.66], "O46": [10.68, 9.07, 8.56], "O47": [8.14, 2.08, 11.02], "O48": [1.12, 8.26, 7.0], "O49": [7.12, 4.76, 2.12], "O50": [1.76, 0.24, 11.52], "O51": [9.71, 4.96, 1.8], "O52": [3.96, 4.37, 5.33], "O53": [1.93, 8.52, 4.52], "O54": [9.33, -1.19, 3.05], "O55": [9.08, -0.07, 5.33], "O56": [3.95, 10.81, 9.59], "O57": [7.58, 9.27, 6.88], "O58": [7.09, 2.93, 8.74], "O59": [2.55, 4.74, 9.76], "O60": [8.54, 3.07, 6.34], "O61": [4.98, 4.05, 10.54], "O62": [2.69, 6.53, 2.91], "O63": [3.16, 2.21, 10.6], "O64": [0.87, 4.0, 7.07], "O65": [10.98, 6.41, 8.42], "O67": [9.12, 1.23, 8.69], "O68": [11.26, 5.63, 10.87], "O69": [10.61, 8.58, 5.11], "O70": [12.36, 10.65, 9.67], "O71": [4.81, 1.86, 5.54], "O72": [7.22, 2.19, 2.37], "O74": [7.32, 5.68, 10.51], "O75": [1.85, 4.16, 3.36], "O76": [9.48, 3.76, 9.31], "O77": [5.52, 1.21, 0.58], "O78": [3.14, -0.27, 5.62], "O79": [6.04, 10.41, 5.02], "O80": [10.46, 9.43, 0.37], "O81": [6.88, 3.71, 4.6], "O82": [6.14, 8.12, 0.6], "O85": [4.15, 0.8, 3.41], "O86": [2.47, 1.99, 2.07], "O87": [7.95, 0.08, 1.1], "O88": [1.08, 6.07, 5.05], "O89": [11.8, 3.76, 0.93], "O90": [6.8, 4.92, 6.96], "Si91": [6.55, 3.54, 3.0], "Si92": [6.7, 10.55, 6.51], "Si93": [3.42, 3.81, 10.78], "Si94": [1.95, 5.28, 2.19], "Si95": [9.37, -0.46, 1.62], "Si96": [11.12, 5.19, 1.08], "Si97": [4.75, 9.71, 8.73], "Si98": [7.67, 7.99, 5.87], "Si99": [9.52, 9.52, 4.35], "Si101": [7.43, 7.28, 0.07], "Si102": [12.01, 9.99, 8.13], "Si103": [7.08, 1.46, 0.92], "Si104": [8.49, 2.47, 9.47], "Si105": [2.3, 6.98, 4.41], "Si106": [4.47, 0.38, 4.91], "Si107": [8.4, 5.7, 2.35], "C108": [1.15, 10.88, 2.73]}}]}